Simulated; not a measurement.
{"formula": "Ti6VZn5", "space_group": "Cmmm", "property": "Bader charges", "method": {"name": "r²SCAN, with Bader's analysis of the density", "program": "our DFT code", "known_error": "In our tests on over 100 crystals, our DFT code's and VASP's mean charges of an element differed by 0.01 e in the median, and by about 0.3 e at most, in perchlorates, where our DFT code's match a calculation with all the electrons."}, "notes": ["Sites are numbered by element in the order of the structure's list, and are given only where an element's atoms differ by 0.05 e or more.", "A Bader charge is not an oxidation state: in a salt it's usually smaller, and in an alloy it also counts how the atoms share the space.", "Our own script averages the atoms' charges, and gives any maximum of the density on a bond between two like atoms of a non-metal or metalloid to those atoms.", "Electrons between the atoms, as in an electride, count as an atom's unless the density has a maximum there.", "The remaining notes are on the crystal's structure and ground state.", "r²SCAN can give a metal moments that are too large, or that the real one lacks, and can choose the wrong order."], "structure": {"cell": {"a": 4.457, "b": 13.365, "c": 6.222}, "sites": [["Ti", "4k", 0, 0, 0.2461], ["Ti", "8n", 0, 0.3334, 0.2442], ["V", "2b", 0.5, 0, 0], ["Zn", "2c", 0.5, 0, 0.5], ["Zn", "4i", 0, 0.1621, 0], ["Zn", "4j", 0, 0.1668, 0.5]], "relaxed_in": "r²SCAN", "starting_structure": "a calculated one from the Alexandria database"}, "values": {"mean_charges_e": {"Ti": 1.03, "V": -0.5, "Zn": -1.14}, "charges_of_unlike_sites_e": {"Ti1": 1.0, "Ti2": 1.05, "Zn1": -1.11, "Zn2": -1.2, "Zn3": -1.1}, "mean_basin_volumes_Å3": {"Ti": 12.2, "V": 17.2, "Zn": 18.9}}, "ground_state": {"method": "r²SCAN", "program": "our DFT code", "energy_above_hull_meV_per_atom": 19, "magnetic_order": "antiferromagnetic"}, "run_times": {"this_property": ["Our DFT code, r²SCAN single point with Bader charges (24 atoms, 288 k-points, spin-polarised): 1.8 min on 16 vCPUs (AMD EPYC)."]}}